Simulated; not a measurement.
{"formula": "BaSi6ON8", "space_group": "Imm2", "property": "spin–orbit splittings at the band edges", "method": {"name": "r²SCAN with spin–orbit coupling", "program": "dft", "known_error": "In our tests on 11 semiconductors with no atom heavier than tellurium, r²SCAN's split-off energies were typically 5% under the measured ones (in Carrier and Wei, arXiv:cond-mat/0403409), while its gaps are usually too narrow, and its spin splittings have had only one test against measurement (Sakano et al., arXiv:1205.3005)."}, "notes": ["The bands, and so the gap, were made self-consistent with spin–orbit coupling, with no atom moved.", "Coordinates of k are in the reciprocal axes of the conventional cell.", "The remaining notes are on the crystal's structure and ground state.", "The gap in r²SCAN is typically 20 to 30% too narrow, by our tests."], "values": {"r²SCAN_gap_without_the_coupling_eV": 4.79, "r²SCAN_gap_with_the_coupling_eV": 4.79, "valence_top_at": "zone-boundary point k = (0, 1, 0)", "conduction_bottom_at": "zone-boundary point k = (0.5, 0, 0.5)", "valence_spin_splitting_meV": 0, "valence_spin_splitting_coefficient_α_eV_Å": "under 0.05", "conduction_spin_splitting_meV": 0, "conduction_spin_splitting_coefficient_α_eV_Å": "under 0.05"}, "structure": {"cell": {"a": 8.121, "b": 9.716, "c": 4.841}, "sites": [["Ba", "2a", 0, 0, 0], ["Si", "4d", 0, 0.3389, 0.4616], ["Si", "8e", 0.1959, 0.3406, 0.9653], ["O", "2b", 0, 0.5, 0.3791], ["N", "4c", 0.2281, 0, 0.4358], ["N", "4d", 0, 0.3121, 0.8112], ["N", "8e", 0.1747, 0.2776, 0.3038]], "relaxed_in": "r²SCAN", "starting_structure": "a calculated one from the Materials Project"}, "ground_state": {"method": "r²SCAN", "program": "dft", "energy_above_hull_meV_per_atom": 0, "magnetic_order": "none"}, "notes_on_the_results": {"notes": ["Without the coupling, neither edge is a threefold level that lies clear of the other bands, so no split-off energy is given.", "Spins at the valence edge: the band's two branches lie within 1 meV of each other. Near the zone-boundary point k = (0, 1, 0) they have no splitting that is linear in k, or one with a coefficient under 0.05 eV Å.", "Spins at the conduction edge: the band's two branches lie within 1 meV of each other. Near the zone-boundary point k = (0.5, 0, 0.5) they have no splitting that is linear in k, or one with a coefficient under 0.05 eV Å."]}, "run_times": {"this_property": ["r²SCAN+SOC single point with band energies (16 atoms, 45 k-points, with a search for the band edges): 2.1 min on 16 vCPUs (Intel Xeon)."]}}